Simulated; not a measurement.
{"material": "bilayer ZnAl₂S₄", "family": "van der Waals bilayers", "design": {"layer": "ZnAl2S4"}, "joint": "bilayer ZnAl₂S₄", "method": "Two layers in vacuum, at 0 K, with their atoms and lattice relaxed in r²SCAN+rVV10 (PAW, 500 eV, and 700 eV for the lattice). They are also pressed up to 1.2 Å closer and relaxed again, and the lower minimum is kept. Stiffnesses are those between the layers' centres of mass, with each plane of atoms free to move as a whole, and that for shear is the mean of two directions. The parted layers keep the joint's lattice. Where a crystal has two unlike gaps that alternate, only one is calculated. What is given for one layer is the bottom one's, and the top one may differ. A gap under 0.05 eV is given as 0. None is given unless r²SCAN+rVV10's runs agree in each atom's moment and in the direct gap at the zone's centre, and HSE06 keeps the atoms' spins. Nothing outside screens the layers' dipole, so a thick crystal's joint may differ. No other stacking, magnetic order or charge-density wave is sought. The band gaps weren't checked against measurements.", "check_against_measurements": {"summary": "Against the shear modes of few-layer graphene, hBN and 18 stacks of chalcogenides, measured by Raman scattering or pump and probe, the mean shear stiffness was 38% off in a change between two of them, and it met the check's bar only without Bi₂Te₃ (Zhao et al., 2014), which had been set aside beforehand. It was too low in every case, and by 26 to 62% in the tellurides, among them MnBi₂Te₄ (Bartram et al., 2022), the only magnet or ternary, and one crystal's softer direction was threefold off (Froehlicher et al., 2017). Against breathing modes the normal stiffness was too low in 17 of 20 crystals, and most of its error is from Bi₂Te₃ and MnBi₂Te₄, whose measurements others contradict. The gap was 0.15 Å wider on average than 26 bulk crystals' (Crystallography Open Database), or 0.08 Å without the four whose outermost atoms are pnictogens. The work of separation missed its bar, and at 0.19 J/m² off in a change did no better than predicting none.", "properties": {"shear stiffness": {"bar": "met", "least_change_taken_as_resolved": "40%"}, "normal stiffness": {"bar": "missed, with an error in a change of 76% on all 20 crystals, against a bar of 28%, and 104% for predicting no change", "least_change_taken_as_resolved": "80%"}, "gap between the layers": {"bar": "missed, with an error in a change of 0.33 Å, against a bar of 0.15, and 0.64 for predicting no change", "least_change_taken_as_resolved": "0.35 Å"}}, "failed": {"work of separation": "an error in a change of 0.19 J/m², against a bar of 0.10 and 0.19 for predicting no change"}}, "start": "The layers began as they lie in a library's structure of the crystal, which a learned potential had relaxed, or had left as listed if it hardly moved it. That structure has Zn on one face of each layer and Al on the other, in tetrahedral sites that the two can share. Here its cell was first doubled, with rows of Zn and Al alternating on both faces, and each layer's halves were given the same heights. That order is assumed, and isn't a measured one. No other is sought. Their gap began at 2.97 Å. Once relaxed, they were pressed 1.2 Å closer and relaxed again, which led to the same energy, within 0.002 J/m².", "spins": "The calculation has no spin polarisation.", "k_mesh": [15, 9], "values": {"normal_stiffness_GPa_per_nm": 47.3, "breathing_mode_per_cm": 27.1, "breathing_mode_share_of_rigid_motion": 0.99, "shear_stiffness_GPa_per_nm": 12.1, "shear_modes_per_cm": [13.2, 14.1], "gap_between_outermost_nuclei_angstrom": 3.133, "nearest_atoms": "S–S", "nearest_distance_angstrom": 3.79, "work_of_separation_J_per_m2": 0.258, "rigid_pull_angstrom_and_J_per_m2": [[-0.3595, 0.0525], [-0.1795, 0.0107], [0.0005, 0.0], [0.1805, 0.0074], [0.3605, 0.0243], [0.5405, 0.0456], [0.7205, 0.0678], [0.9005, 0.0893], [1.0805, 0.1091]], "one_layer_as_it_lies_in_the_joint": {"method": "HSE06 plus r²SCAN+rVV10's spin–orbit shift", "band_gap_eV": 3.24}, "bilayer": {"method": "HSE06 plus r²SCAN+rVV10's spin–orbit shift", "band_gap_eV": 3.21}}, "structure_before_relaxing": {"lattice_angstrom": [[3.6863, 0.0, 0.0], [0.0, 6.3849, 0.0], [0.0, 0.0, 37.8]], "symbols": ["Al", "S", "S", "Zn", "Al", "S", "S", "Al", "S", "S", "Al", "Zn", "S", "S", "Al", "S", "S", "Zn", "Al", "S", "S", "Al", "S", "S", "Al", "Zn", "S", "S"], "positions_angstrom": [[0.0, 0.0, 12.879], [1.843, 1.064, 14.148], [0.0, 2.128, 11.611], [1.843, 1.064, 16.573], [0.0, 2.128, 9.185], [0.0, 2.128, 17.379], [0.0, 0.0, 8.38], [1.843, 3.192, 12.879], [0.0, 4.257, 14.148], [1.843, 5.321, 11.611], [0.0, 4.257, 16.573], [1.843, 5.321, 9.185], [1.843, 5.321, 17.379], [1.843, 3.192, 8.38], [0.0, 0.0, 24.885], [1.843, 1.064, 26.158], [0.0, 2.128, 23.612], [1.843, 1.064, 28.614], [0.0, 2.128, 21.156], [0.0, 0.0, 29.42], [1.843, 1.064, 20.351], [1.843, 3.192, 24.885], [0.0, 4.257, 26.158], [1.843, 5.321, 23.612], [0.0, 4.257, 28.614], [1.843, 5.321, 21.156], [1.843, 3.192, 29.42], [0.0, 4.257, 20.351]], "layer": [0, 0, 0, 0, 0, 0, 0, 0, 0, 0, 0, 0, 0, 0, 1, 1, 1, 1, 1, 1, 1, 1, 1, 1, 1, 1, 1, 1]}, "structure": {"lattice_angstrom": [[3.6222, 0.0, 0.0], [0.0, 6.2816, 0.0], [0.0, 0.0, 37.8]], "symbols": ["Al", "S", "S", "Zn", "Al", "S", "S", "Al", "S", "S", "Al", "Zn", "S", "S", "Al", "S", "S", "Zn", "Al", "S", "S", "Al", "S", "S", "Al", "Zn", "S", "S"], "positions_angstrom": [[0.0, -0.044, 12.851], [1.811, 1.024, 14.067], [0.0, 2.06, 11.538], [1.811, 1.07, 16.414], [0.0, 2.024, 9.205], [0.0, 2.074, 17.333], [0.0, -0.009, 8.372], [1.811, 3.095, 12.845], [0.0, 4.124, 14.152], [1.811, 5.174, 11.629], [0.0, 4.099, 16.483], [1.811, 5.248, 9.274], [1.811, 5.188, 17.229], [1.811, 3.094, 8.428], [0.0, 0.044, 24.949], [1.811, 1.107, 26.17], [0.0, 2.158, 23.648], [1.811, 1.033, 28.525], [0.0, 2.183, 21.317], [0.0, 0.009, 29.427], [1.811, 1.094, 20.571], [1.811, 3.186, 24.955], [0.0, 4.221, 26.261], [1.811, 5.257, 23.732], [0.0, 4.258, 28.595], [1.811, 5.212, 21.386], [1.811, 3.187, 29.372], [0.0, 4.208, 20.467]], "layer": [0, 0, 0, 0, 0, 0, 0, 0, 0, 0, 0, 0, 0, 0, 1, 1, 1, 1, 1, 1, 1, 1, 1, 1, 1, 1, 1, 1]}, "run_times": ["r²SCAN+rVV10 relaxation of the lattice in the DFT code, 2 runs (28 atoms): 229 to 308 s each on 32 vCPUs (Intel Xeon).", "r²SCAN+rVV10 relaxation, with the dipole correction (28 atoms): 15 s on 16 vCPUs (AMD EPYC).", "r²SCAN+rVV10 relaxation, with the dipole correction, 2 runs (14 atoms): 69 to 159 s each on 8 vCPUs (AMD EPYC, Intel Xeon).", "r²SCAN+rVV10 single points, with the dipole correction, 19 runs (28 atoms): 38 to 1,122 s each on 16 vCPUs (AMD EPYC, Intel Xeon).", "r²SCAN+rVV10, also with spin–orbit coupling, and HSE06 band edges, 2 runs (14 to 28 atoms): 75 to 517 s each on 32 vCPUs (AMD EPYC, Intel Xeon)."]}